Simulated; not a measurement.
{"formula": "PtAgAu2Sn6", "space_group": "P2_1/c", "property": "Bader charges", "method": {"name": "r²SCAN, with Bader's analysis of the density", "program": "our DFT code", "known_error": "In our tests on over 100 crystals, our DFT code's and VASP's mean charges of an element differed by 0.01 e in the median, and by about 0.3 e at most, in perchlorates, where our DFT code's match a calculation with all the electrons."}, "notes": ["Sites are numbered by element in the order of the structure's list, and are given only where an element's atoms differ by 0.05 e or more.", "A Bader charge is not an oxidation state: in a salt it's usually smaller, and in an alloy it also counts how the atoms share the space.", "Our own script averages the atoms' charges, and gives any maximum of the density on a bond between two like atoms of a non-metal or metalloid to those atoms.", "Electrons between the atoms, as in an electride, count as an atom's unless the density has a maximum there.", "The values leave out spin–orbit coupling.", "The remaining notes are on the crystal's structure and ground state.", "r²SCAN puts grey tin, the reference for Sn, about 0.1 eV per atom too far below white tin, the metal (against the real difference in Mehl et al., arXiv:2010.07168). So a metal's formation energy can be about 0.1 eV too high for each Sn atom, as our fit to measured intermetallics also finds, with a wide scatter. That changes its energy above the hull only where elemental Sn is a competing phase."], "structure": {"cell": {"a": 7.242, "b": 6.588, "c": 12.058, "beta": 125.02}, "sites": [["Pt", "2a", 0, 0, 0], ["Ag", "2d", 0.5, 0, 0.5], ["Au", "4e", 0.242, 0.1768, 0.7679], ["Sn", "4e", 0.072, 0.1461, 0.42], ["Sn", "4e", 0.2129, 0.6591, 0.3961], ["Sn", "4e", 0.4039, 0.5449, 0.736]], "relaxed_in": "r²SCAN", "starting_structure": "a calculated one from the Alexandria database"}, "values": {"mean_charges_e": {"Pt": -1.16, "Ag": -0.32, "Au": -0.79, "Sn": 0.51}, "charges_of_unlike_sites_e": {"Sn1": 0.47, "Sn2": 0.53, "Sn3": 0.53}, "mean_basin_volumes_Å3": {"Pt": 24.2, "Ag": 20.8, "Au": 24.8, "Sn": 23.5}}, "ground_state": {"method": "r²SCAN", "program": "our DFT code", "energy_above_hull_meV_per_atom": 86, "magnetic_order": "none"}, "run_times": {"this_property": ["Our DFT code, r²SCAN single point with Bader charges (20 atoms, 200 k-points): 44 s on 16 vCPUs (Intel Xeon)."]}}